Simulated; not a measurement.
{"formula": "Cs2Y2PaSe6", "space_group": "C2/m", "property": "band gap", "method": {"name": "HSE06, without phonons or spin–orbit coupling", "program": "dft", "known_error": "We have no test on such magnets, and in our tests on four magnetic dioxides of actinides HSE06 missed the measured gap by 0.3 eV on average."}, "notes": ["Spin–orbit coupling, which is left out, splits a partly filled f shell, and may change this gap markedly.", "Coordinates of k are in the reciprocal axes of the conventional cell.", "The remaining notes are on the crystal's structure and ground state.", "Few compounds of Pa have been made, so a missing competing phase is likelier than usual.", "A partly filled 5f shell has several states in r²SCAN, and a calculation can end in one that is up to 0.1 eV per atom above the lowest, with another gap and another ranking of the magnetic orders.", "r²SCAN puts the filled 5f levels of protactinium too high and the empty ones too low, so the real gap may be much wider than r²SCAN's.", "r²SCAN+rVV10 can choose the wrong magnetic order, or give one to a crystal that really has none."], "caution": "The crystal's structure or ground state is in some doubt; see the notes after the results.", "values": {"band_gap_eV": 2.11, "gap_type": "direct", "valence_top_at": "zone-boundary point k = (0, 1, 0)", "conduction_bottom_at": "zone-boundary point k = (0, 1, 0)", "least_direct_gap_eV": 2.11, "band_gap_with_spin_orbit_eV": null}, "structure": {"cell": {"a": 7.223, "b": 12.523, "c": 8.823, "beta": 106}, "sites": [["Cs", "4g", 0, 0.1676, 0], ["Y", "4h", 0, 0.3334, 0.5], ["Pa", "2c", 0, 0, 0.5], ["Se", "4i", 0.2709, 0, 0.3152], ["Se", "8j", 0.2285, 0.166, 0.6848]], "relaxed_in": "r²SCAN+rVV10", "starting_structure": "a calculated one from the Alexandria database"}, "ground_state": {"method": "r²SCAN+rVV10", "program": "dft", "energy_above_hull_meV_per_atom": 0, "band_gap_eV": 0.77, "band_gap_with_spin_orbit_eV": 0.62, "magnetic_order": "ferromagnetic", "kind_of_order_is_decided_in_this_method": false}, "notes_on_the_results": {"notes": ["Both edges belong to the majority spin.", "HSE06 with spin–orbit coupling isn't set up here for magnets. The change that the coupling makes in r²SCAN+rVV10 would leave a gap of 1.96 eV, but what it does to this partly filled shell there needn't hold in HSE06.", "The remaining notes are on the crystal's structure and ground state.", "The ground state's moments on protactinium are the spins alone, without the orbital moments that spin–orbit coupling brings. The real moments on protactinium, and their order, may be quite different, or they may vanish.", "The magnetic order is undecided, since the lowest states are too close to rank with confidence. The spins lie 7.2 Å or more apart and hardly couple, so they would be paramagnetic at all but the lowest temperatures."]}, "run_times": {"this_property": ["HSE06 single point with band energies, 2 runs (11 atoms, 3×3×3 k-mesh, bands at 5 k-points, spin-polarised): 3.6 to 4.2 min each on 16 vCPUs (AMD EPYC).", "PBEsol+U single point, 2 runs (11 atoms, 8 k-points, spin-polarised): 18 s to 2.5 min each on 4 vCPUs (Intel Xeon).", "PBEsol+U search for the lowest filling of the orbitals (11 atoms, 8 k-points, spin-polarised, light settings): 38 s on 4 vCPUs (Intel Xeon).", "Together these used 2.3 vCPU-hours."]}}